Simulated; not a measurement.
{"formula": "Mg2Ni5GaB2", "space_group": "P4/mbm", "property": "relaxed structure and formation energy", "method": {"name": "r²SCAN", "program": "dft", "known_error": "On alloys and other crystals with few anions or none in our tests, it missed measured formation enthalpies by 0.05 eV per atom and volumes by 1.5% on average. Its competing phases and elements may have used any of our builds. Put on one zero, their energies agreed within 0.13 meV per atom in nine of ten, but about one magnetic run in fifty ended in another state."}, "notes": ["A learned potential took the relaxation's first steps, and DFT finished it. No distortion of lower symmetry was looked for, except any that an order of spins or orbitals brings, so the crystal may be unstable against one.", "The hull is built from a list of measured and predicted phases of these elements, in the same method. Most of those were relaxed by a learned potential and then loosely by DFT, which in a few left the potential's cell as it was.", "In our tests the cohesive energies of 22 transition metals missed by 0.4 eV per atom on average, and a compound carries its elements' errors in proportion.", "The states at the Fermi level are averaged over about 0.1 eV.", "A label such as Ni1 counts that element's sites, in the structure's order.", "Our list of phases has no other structure of this formula, so none was compared."], "values": {"formation_energy_eV_per_atom": -0.367, "energy_above_hull_meV_per_atom": 7, "cohesive_energy_eV_per_atom": 4.56, "band_gap_eV": 0.0, "states_at_fermi_level_per_eV_per_atom": 0.62, "unenhanced_sommerfeld_coefficient_mJ_per_K2_per_mol_of_atoms": 1.45, "density_g_per_cm3": 6.6, "volume_Å3_per_atom": 10.91, "magnetic_order": "none", "dimensions_of_bonding": 3, "is_polar": false, "nearest_neighbours_Å": {"Ni–B": 2.04, "Mg–B": 2.48, "Ni–Ga": 2.49}, "neighbours": {"Mg": "3 B (1 at 2.48 and 2 at 2.62 Å), 10 Ni (2 at 2.61, 4 at 2.67 and 4 at 2.72 Å) and 2 Mg at 2.91 Å", "Ni1": "4 B at 2.07 Å, 4 Ni at 2.47 Å and 4 Mg at 2.61 Å", "Ni2": "2 B at 2.04 Å (91° apart), 2 Ni at 2.47 and 2.55 Å, 2 Ga at 2.49 Å and 4 Mg (2 at 2.67 and 2 at 2.72 Å)", "Ga": "8 Ni at 2.49 Å [cube]", "B": "6 Ni (4 at 2.04 and 2 at 2.07 Å) and 3 Mg (1 at 2.48 and 2 at 2.62 Å)"}, "shortest_distances_of_other_pairs_Å": {"Ga–Ga": 2.91, "Mg–Ga": 3.19}, "lowest_mixture_of_other_formulas": [{"formula": "MgNi3B2", "space_group": "P6_422", "share_of_atoms": 0.6, "formation_energy_eV_per_atom": -0.393, "structure_is_from": "the Materials Project"}, {"formula": "Mg2Ni3Ga", "space_group": "R-3m", "share_of_atoms": 0.245, "formation_energy_eV_per_atom": -0.326, "structure_is_from": "OQMD"}, {"formula": "Ni13Ga9", "space_group": "C2/m", "share_of_atoms": 0.1, "formation_energy_eV_per_atom": -0.376, "structure_is_from": "the Materials Project"}, {"formula": "MgNiGa", "space_group": "Cmcm", "share_of_atoms": 0.054, "formation_energy_eV_per_atom": -0.383, "structure_is_from": "our own calculations"}], "energy_above_that_mixture_meV_per_atom": 7}, "structure": {"cell": {"a": 8.658, "c": 2.91}, "sites": [["Mg", "4g", 0.1766, 0.6766, 0], ["Ni", "2c", 0, 0.5, 0.5], ["Ni", "8j", 0.0692, 0.2227, 0.5], ["Ga", "2a", 0, 0, 0], ["B", "4g", 0.3793, 0.8793, 0]], "relaxed_in": "r²SCAN", "before_relaxation": {"source": "a calculated one from the Alexandria database", "space_group": "P4/mbm", "cell": {"a": 8.763, "c": 2.93}, "sites": [["Mg", "4g", 0.1768, 0.6768, 0], ["Ni", "2c", 0, 0.5, 0.5], ["Ni", "8j", 0.0692, 0.2231, 0.5], ["Ga", "2a", 0, 0, 0], ["B", "4g", 0.3789, 0.8789, 0]]}}, "notes_on_the_results": {"notes": ["The formation energy is relative to hcp Mg, ferromagnetic fcc Ni, α-Ga and α-rhombohedral B.", "The relaxed crystal is itself among the listed phases, one from Alexandria.", "No lower state came from starting with parallel or opposed spins."]}, "run_times": {"relaxation_and_ground_state": ["The learned potential PET-OMat, first guess at the structure, which DFT may not use (20 atoms): 12 s on 4 vCPUs (AMD EPYC).", "r²SCAN single point, 6 runs (20 atoms): from 20 s (144 k-points, light settings) to 44 s (384 k-points) on 4 vCPUs (Intel Xeon), summing to 3.8 min.", "r²SCAN single point, 6 runs (spin-polarised, light settings): from 10 s (20 atoms, 144 k-points) to 21 s (40 atoms, 72 k-points) on 16 vCPUs (AMD EPYC), summing to 90 s.", "r²SCAN relaxation (20 atoms, 162 k-points, 6 steps): 12 s on 16 vCPUs (AMD EPYC).", "r²SCAN single point with band energies (20 atoms, 224 k-points, bands at 125 k-points): 18 s on 16 vCPUs (AMD EPYC).", "Together these used 48 vCPU-minutes."]}}